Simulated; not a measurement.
{"formula": "LuCu6O8I", "space_group": "Fm-3m", "property": "band gap", "method": {"name": "HSE06, without phonons or spin–orbit coupling", "program": "dft", "known_error": "In our tests HSE06 and r²SCAN disagreed on which magnets are half-metals, as on Co₂MnSi and Co₂FeSi, and we have no test of one spin's gap against measurement."}, "notes": ["HSE06 exaggerates a metal's splitting of the spins, and can make a half-metal of one that really has no such gap, or no moments.", "The calculation keeps the crystal's symmetry, so it could miss a gap that needs orbitals or charges to order, or atoms to pair.", "The remaining notes are on the crystal's structure and ground state.", "Without a U, r²SCAN can turn an insulating oxide or halide with moments into a metal.", "r²SCAN can give a metal moments that are too large, or that the real one lacks, and can choose the wrong order."], "values": {"band_gap_eV": 0.0, "gap_of_one_spin_eV": 2.67, "sizes_of_the_largest_moments_within_atomic_spheres_μB": {"Cu": 0.58}}, "structure": {"cell": {"a": 9.203}, "sites": [["Lu", "4a", 0, 0, 0], ["Cu", "24d", 0, 0.25, 0.25], ["I", "4b", 0.5, 0.5, 0.5], ["O", "32f", 0.1431, 0.1431, 0.1431]], "relaxed_in": "r²SCAN", "starting_structure": "a calculated one, made by putting other elements into a structure from the Materials Project or the Crystallography Open Database and relaxing it with the learned potential PET-OMat"}, "ground_state": {"method": "r²SCAN", "program": "dft", "energy_above_hull_meV_per_atom": 0, "band_gap_eV": 0.0, "band_gap_with_spin_orbit_eV": 0.0, "magnetic_order": "ferromagnetic"}, "notes_on_the_results": {"notes": ["It is a half-metal in HSE06: the minority spin has a gap of 2.67 eV, with the Fermi level about 0.7 eV above the gap's lower edge.", "In r²SCAN it is a half-metal too."]}, "run_times": {"this_property": ["HSE06 single point with band energies, 2 runs (16 atoms, 4×4×4 k-mesh, bands at 3 k-points, spin-polarised): 86 to 90 s each on 16 vCPUs (Intel Xeon).", "PBEsol+U single point, 2 runs (16 atoms, 16 k-points, spin-polarised): 8 s each on 4 vCPUs (Intel Xeon).", "PBEsol+U search for the lowest filling of the orbitals (16 atoms, 16 k-points, spin-polarised, light settings): 1.9 min on 4 vCPUs (Intel Xeon).", "Together these used 55 vCPU-minutes."]}}